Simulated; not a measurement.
{"conductor": "TiSi2 (C54)", "space_group": "Fddd", "boundary": "(131) twin boundary", "disorientation_deg": 67, "guest": "Mo in place of Ti", "series": ["The resistance that guests add to the (131) twin boundary of TiSi2 (C54)", "The resistance that Mo adds to conductors' grain boundaries"], "method": "Landauer transmission at zero bias between two semi-infinite perfect crystals, from plane-wave PAW DFT in our DFT code, in r²SCAN, PBEsol and LAK (the meta-GGA of Lebeda, Aschebrock and Kümmel), all on one structure. The junction's potential comes from a slab of 132 atoms, with about 15 Å or more of each crystal, k-points that span 38 Å or more, a Gaussian smearing of 0.1 eV and no search for lower electronic states. Each crystal's potential comes from a bulk run of its own. The plane waves fade out smoothly around 450 eV in r²SCAN, 330 eV in PBEsol and 570 eV in LAK. The conductance per area, G, is averaged over the electrons' energies at 300 K, with the atoms at rest, and is summed over 748 inequivalent k-points in r²SCAN, which the program refined. With G₁ and G₂ the perfect crystals' ballistic conductances, the specific resistance is 1/G − (1/G₁ + 1/G₂)/2, a formula that takes the arriving electrons' directions to be randomised. 1 fΩ m² is 10⁻¹⁵ Ω m². Those sizes and methods are of the cell with 2.74 guests per nm². The clean boundary has the same cutoffs, in its own repeat.", "structure_found_by": "The clean boundary is flat, ordered and at 0 K. 1,175 trials on interatomic potentials, ranked by the learned potential PET-MAD, proposed its forms, at the crystal's own composition. r²SCAN relaxed the best in a periodic bicrystal, whose boundaries are about 14 Å apart, and this is the lowest that ended soundly, or the simplest that ties with it. It was then set between two perfect crystals at r²SCAN's lattice, which were held at the offset of that bicrystal's grains, and r²SCAN relaxed the 21 Å between them again, in a slab with about 7 Å or more of each. At 1.37 guests per nm², a learned potential proposed the guest's sites, r²SCAN relaxed 7 of them, and the lowest sound one was taken. Each denser cell starts from that site in a smaller repeat, with no new search, so it needn't be the lowest form at its coverage, and whether it would form wasn't calculated. Every cell was relaxed as a bicrystal with guests at one of its two boundaries, whose grains could part and slide, and then between perfect crystals as the clean one was. The guests are an ordered array, and not a random one. The dilute guest had no moment over 0.1 μB, so no cell has spin.", "tests": "On 15 ordered grain boundaries in 11 conductors, 25 Å of each crystal in the slab changed the resistance by at most 0.5%. Relaxing a region about 10 Å thicker around each of those boundaries changed its resistance by at most 2%. As a second code, SIESTA with TBtrans repeated 200 of our smaller ordered boundaries in PBEsol, on the same structures and by the same formula. Of those, 95 had a guest, and 183 were drawn at random. It gave no result on 2 more. Our DFT code's whole resistance differed from SIESTA's by a median 1.3%, and by at most 20%. In seven null tests, in which the guest was the host's own atom in a shaken supercell, the resistance came within 1.5% of the clean boundary's, and our margin for a real change is twice that. Without the refined run, what the guests add in the main method moved by a median 0.2% of the clean boundary's resistance, and by at most 3%, in 51 cells of 19 cases. A null test at copper's coherent twin was then 3.6% off, so without that run the margin is 7% at a boundary that reflects under a tenth.", "lab_check": "We found no usable measurement of what a known amount of an impurity adds to a boundary's resistance. On elemental metals' clean boundaries this method missed its lab check, as in earlier studies, since real polycrystals resisted up to several times as much.", "the_dilute_site": {"about": "In r²SCAN, PBEsol and RPBE, on r²SCAN's structures, scaled to each method's lattice, at a fixed length and at 0 K. A negative energy favours the boundary over the guest's lowest such site in the bulk. In 20 tests, twice the area moved such an energy by about 0.04 eV on average (3 to 6% of the mean size), and by 0.2 eV at most. The lab check above isn't of these energies.", "sort": "in place of Ti", "distance_from_the_boundary's_plane_A": 0.4, "segregation_energy_eV": {"r²SCAN": 0.07, "PBEsol": 0.09, "RPBE": 0.07}}, "by_coverage": [{"guests_per_nm2": 1.37, "guests'_spacing_along_their_rows_and_between_those_A": [8.3, 8.8], "doubts": ["Some of these results are doubtful; see the notes after them."], "results": {"r²SCAN": {"specific_resistance_fOhm_m2": 2.26, "conductance_per_fOhm_m2": 0.2587, "perfect_crystal's_ballistic_conductance_per_fOhm_m2": 0.624, "percent_of_channels_reflected": 58.5, "program's_estimate_of_the_k_sum's_error_in_the_conductance_percent": 0.7}, "PBEsol": {"specific_resistance_fOhm_m2": 2.23, "conductance_per_fOhm_m2": 0.2606, "perfect_crystal's_ballistic_conductance_per_fOhm_m2": 0.623, "percent_of_channels_reflected": 58.2, "program's_estimate_of_the_k_sum's_error_in_the_conductance_percent": 0.7}, "LAK": {"specific_resistance_fOhm_m2": 2.23, "conductance_per_fOhm_m2": 0.2615, "perfect_crystal's_ballistic_conductance_per_fOhm_m2": 0.628, "percent_of_channels_reflected": 58.4, "program's_estimate_of_the_k_sum's_error_in_the_conductance_percent": 0.7}}, "clean_boundary's_specific_resistance_fOhm_m2": {"r²SCAN": 1.94, "PBEsol": 1.92, "LAK": 1.91}, "added_resistance_fOhm_m2": {"r²SCAN": 0.32, "PBEsol": 0.31, "LAK": 0.32}, "added_as_percent_of_the_clean": {"r²SCAN": 17, "PBEsol": 16, "LAK": 17}, "agreement": "All 3 methods with a value have it raise the resistance, by 16% to 17%.", "in_r²SCAN": {"guest's_neighbours_within_1.25_times_its_shortest_bonds_A": {"Si": [2.54, 2.57, 2.59, 2.59, 2.65, 2.66, 2.66, 2.68, 2.75, 2.83], "Ti": [3.16]}, "widening_over_the_clean_boundary_A": -0.02, "grains'_slide_from_the_start_A": 0.02, "largest_change_in_a_distance_under_3.5_A_from_the_start_A": 0.02, "guest's_Bader_charge_e": 0.23}, "notes_on_the_results": {"doubts": ["In r²SCAN and PBEsol and LAK this cell or the clean one lacks the second, refined self-consistent run, so their difference is less sure."]}}, {"guests_per_nm2": 2.74, "guests'_spacing_along_their_rows_and_between_those_A": [4.9, 7.5], "doubts": ["Some of these results are doubtful; see the notes after them."], "results": {"r²SCAN": {"specific_resistance_fOhm_m2": 2.67, "conductance_per_fOhm_m2": 0.2338, "perfect_crystal's_ballistic_conductance_per_fOhm_m2": 0.624, "percent_of_channels_reflected": 62.5, "program's_estimate_of_the_k_sum's_error_in_the_conductance_percent": 0.7}, "PBEsol": {"specific_resistance_fOhm_m2": 2.62, "conductance_per_fOhm_m2": 0.2368, "perfect_crystal's_ballistic_conductance_per_fOhm_m2": 0.623, "percent_of_channels_reflected": 62.0, "program's_estimate_of_the_k_sum's_error_in_the_conductance_percent": 0.7}, "LAK": {"specific_resistance_fOhm_m2": 2.65, "conductance_per_fOhm_m2": 0.2357, "perfect_crystal's_ballistic_conductance_per_fOhm_m2": 0.628, "percent_of_channels_reflected": 62.5, "program's_estimate_of_the_k_sum's_error_in_the_conductance_percent": 0.7}}, "clean_boundary's_specific_resistance_fOhm_m2": {"r²SCAN": 1.94, "PBEsol": 1.92, "LAK": 1.91}, "added_resistance_fOhm_m2": {"r²SCAN": 0.73, "PBEsol": 0.7, "LAK": 0.74}, "added_as_percent_of_the_clean": {"r²SCAN": 38, "PBEsol": 36, "LAK": 39}, "agreement": "All 3 methods with a value have it raise the resistance, by 36% to 39%.", "in_r²SCAN": {"guest's_neighbours_within_1.25_times_its_shortest_bonds_A": {"Si": [2.54, 2.58, 2.58, 2.61, 2.64, 2.65, 2.65, 2.68, 2.75, 2.84], "Ti": [3.17]}, "widening_over_the_clean_boundary_A": -0.04, "grains'_slide_from_the_start_A": 0.08, "largest_change_in_a_distance_under_3.5_A_from_the_start_A": 0.09, "guest's_Bader_charge_e": 0.23}, "notes_on_the_results": {"doubts": ["In r²SCAN and PBEsol and LAK this cell or the clean one lacks the second, refined self-consistent run, so their difference is less sure."]}}], "the_boundary": {"about": "In r²SCAN, for the clean boundary in the periodic bicrystal. A bond joins unlike atoms within 3.47 Å. An atom is disturbed if its neighbours lie, as a root mean square, over a tenth of the shortest bond from their places in either grain.", "lattice_constants_A": [4.779, 8.228, 8.521], "energy_J_m2": 0.543, "excess_volume_A3_per_A2": -0.03, "repeat's_area_A2": 36.6, "the_boundary's_plane_is": "no mirror or glide plane", "disturbed_atoms_per_nm2": 32.8, "net_bonds_missing_per_nm2": 2.7, "shortest_distances_A": {"bicrystal": {"Si–Si": 2.42, "Si–Ti": 2.49, "Ti–Ti": 3.11}, "bulk": {"Si–Si": 2.52, "Si–Ti": 2.55, "Ti–Ti": 3.19}}}, "structure_at_2.74_guests_per_nm2": {"guest's_place_among_the_atoms_between_counted_from_0": 27, "repeat_in_the_plane_A": [[4.885, 0.0, 0.0], [1.3787, 7.4844, 0.0]], "lower_crystal": {"fills_the_heights_below_A": 2.975, "vectors_A": [[-4.885, 0.0, 0.0], [-1.3787, -7.4844, 0.0], [-2.5475, -3.482, 2.2912]], "atoms_A": [["Ti", 2.491, 3.42, 12.426], ["Ti", 3.764, 4.031, 9.562], ["Si", 5.038, 3.906, 5.581], ["Si", 5.038, 5.376, 7.815], ["Si", 3.764, 2.504, 7.242], ["Si", 3.764, 5.557, 11.882]]}, "atoms_between_A": [["Si", 3.868, 4.857, 3.237], ["Ti", 5.04, 2.382, 3.266], ["Si", 2.7, 7.389, 3.296], ["Si", 1.427, 5.992, 4.957], ["Ti", 2.598, 3.512, 4.987], ["Si", 3.763, 1.036, 5.015], ["Si", 1.318, 1.372, 5.52], ["Ti", 3.867, 6.379, 5.547], ["Si", 5.041, 3.904, 5.576], ["Si", 3.763, 2.506, 7.231], ["Ti", 0.054, 0.031, 7.288], ["Si", 2.592, 5.04, 7.301], ["Si", 5.031, 5.381, 7.807], ["Ti", 1.315, 2.902, 7.853], ["Si", 2.498, 0.421, 7.863], ["Si", 2.614, 6.513, 9.529], ["Ti", 3.768, 4.031, 9.556], ["Si", 4.918, 1.54, 9.57], ["Si", 2.462, 1.895, 10.067], ["Si", 1.33, 4.422, 10.127], ["Ti", 5.05, 6.889, 10.153], ["Si", 4.965, 3.121, 11.876], ["Ti", 1.269, 0.601, 11.953], ["Si", 3.78, 5.614, 11.956], ["Si", 3.721, 1.055, 12.166], ["Si", 1.361, 5.808, 12.244], ["Ti", 2.51, 3.444, 12.353], ["Mo", 4.936, 4.598, 14.11], ["Si", 1.113, 2.177, 14.154], ["Si", 3.712, 6.949, 14.164], ["Si", 6.13, 6.786, 14.601], ["Ti", 3.582, 1.653, 14.662], ["Si", 2.51, 4.126, 14.852], ["Ti", 1.207, 0.54, 16.342], ["Si", 3.772, 5.576, 16.402], ["Si", 4.901, 3.005, 16.458], ["Si", 2.457, 2.696, 16.924], ["Ti", 1.33, 5.144, 16.96], ["Si", 3.657, 0.153, 16.998], ["Si", 4.923, 1.537, 18.677], ["Ti", 3.755, 4.012, 18.686], ["Si", 2.576, 6.491, 18.729], ["Si", 5.025, 6.152, 19.228], ["Ti", 2.48, 1.145, 19.241], ["Si", 1.312, 3.627, 19.297], ["Si", 2.582, 5.024, 20.943], ["Ti", 0.032, 0.014, 20.972], ["Si", 3.747, 2.488, 21.004], ["Si", 1.304, 2.149, 21.516], ["Ti", 5.021, 4.626, 21.541], ["Si", 3.854, 7.105, 21.579], ["Si", 3.748, 1.017, 23.235], ["Ti", 2.581, 3.497, 23.263], ["Si", 1.412, 5.97, 23.288]], "upper_crystal": {"fills_the_heights_above_A": 23.551, "vectors_A": [[4.885, 0.0, 0.0], [1.3787, 7.4844, 0.0], [2.5475, 3.482, 2.2912]], "atoms_A": [["Ti", 3.854, 4.105, 26.129], ["Ti", 2.581, 3.494, 23.265], ["Si", 1.307, 3.619, 19.284], ["Si", 1.307, 2.149, 21.518], ["Si", 2.581, 5.021, 20.945], ["Si", 2.581, 1.968, 25.585]]}}, "notes_on_the_results": {"doubts": ["In r²SCAN the guest hardly binds to this boundary, if at all, so it wouldn't gather there. Its site lies 0.4 Å from the plane."]}, "run_times": ["r²SCAN relaxation between two leads, in our DFT code (90 atoms): 16 s on one H200.", "r²SCAN relaxation of a bicrystal and its third vector, in our DFT code, 2 runs (144 atoms): 76 to 300 s each on 32 vCPUs (AMD EPYC, Intel Xeon).", "r²SCAN relaxation between two leads, in our DFT code, 2 runs (90 to 180 atoms): 102 to 236 s each on 32 vCPUs (AMD EPYC).", "r²SCAN transmission in our DFT code, 2 runs (132 to 264 atoms): 1,521 to 5,615 s each on 32 vCPUs (Intel Xeon).", "PBEsol transmission in our DFT code, 3 runs (132 to 264 atoms): 740 to 2,296 s each on 32 vCPUs (AMD EPYC, Intel Xeon).", "LAK transmission in our DFT code, 3 runs (132 to 264 atoms): 2,245 to 7,644 s each on 32 vCPUs (AMD EPYC, Intel Xeon).", "r²SCAN transmission in our DFT code (132 atoms): 93 s on one H100.", "r²SCAN relaxation of a bicrystal and its third vector, in our DFT code, 2 runs (72 atoms): 118 to 155 s each on 16 vCPUs (Intel Xeon, Intel Xeon Platinum 8375C)."]}